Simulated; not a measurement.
{"material": "amorphous HfO₂ on InAs", "family": "amorphous insulators on silicon, germanium and other cubic channels", "design": {"channel": "InAs", "host": "Hf", "guest": null, "share": 0.1, "nitrogen": 0}, "what": "one periodic stack of amorphous HfO₂ and InAs(001), with two interfaces", "formula": "Hf50In48As40O112", "method": "A stack is periodic, with two abrupt interfaces on InAs(001), and has no native oxide, interlayer, hydrogen or fixed charge. Both of the channel's faces end in In. The insulator has just enough extra anions to take the electrons of the faces' cut bonds. The insulator was melted and quenched between the faces by the learned potential PET-MAD, with every mass set to 25 u, under restraints that keep the channel whole, its back bonds free of anions, the anions apart and the film unpolarised. Then r²SCAN relaxed it for up to about eight steps at one k-point, with the channel's inner planes held, and lined up the two sides by the potentials at their atoms. The insulator's edges are medians over 6 cells of the glass alone, which PET-MAD quenched and r²SCAN relaxed. They are from PBE0 with 1/ε∞ of exact exchange, in one snapshot of PET-MAD's zero-point and 300 K vibrations. The channel's edges are HSE06's at r²SCAN's lattice, with the valence edge raised as spin–orbit coupling raises r²SCAN's. The code is our DFT code, but for the channel's lattice and spin–orbit shift and the glass's ε∞, which are VASP's.", "check_against_measurements": {"summary": "This method failed its check, against internal photoemission from one group on 12 channels and photoemission from seven groups on silicon. Between channels, a change in the insulator's conduction edge over the channel's valence edge was 0.68 eV off (root mean square), where 0.5 was allowed and predicting no change gives 0.70. A change of insulator was 0.69 eV off for electrons, against 0.64, and 0.87 for holes, against 0.92. Without silica, both were about twice as far off as predicting no change. Against internal photoemission, the conduction edges of insulators other than silica lay 0.5 eV too low on silicon, on average, and 0.5 eV too high on germanium. Barriers for holes were 0.7 eV too high on average, and Al₂O₃'s and HfO₂'s on silicon 0.9 to 2.3 eV too high. Nine of the alloy channels weren't compared, SiGe among them. The channel's gap, which the barrier for electrons subtracts, is unchecked, as are the density, the permittivity and the bonds.", "properties": {}}, "caveats": ["The potential feels no long-range field, and it sets where the ions near the interface end up, and so the interface's dipole. Melting eight pairs again in r²SCAN moved their mean barriers by up to 0.7 eV, and the standard errors leave that out.", "A stack has a gap if r²SCAN gives it over 0.3 eV at its one k-point. The others are averaged in, and the mean is unsound if they are the majority.", "By our own rule, a cell is partly crystallised if its cations' strongest Bragg peak is over half a perfect crystal's. Glassy ones have 0.15 to 0.4 of it, and some lie between.", "The hybrid's gaps of these glasses can miss those of real films by about 2 eV either way. Silica's is 9.9 eV against a measured 8.9 (Afanas'ev and Stesmans, 2000)."], "this_stack": {"electron_barrier_ev": 3.311, "hole_barrier_ev": 2.687, "r2scan_gap_at_one_k_point_ev": 1.34}, "mean_of_all_stacks": {"electron_barrier_ev": 3.348, "hole_barrier_ev": 2.649, "percent_with_a_gap": 100.0}, "partly_crystallised": false, "strongest_bragg_peak_of_the_cations": 0.186, "mean_atom_of_the_channel_faces": {"bonds_to_insulator_anions": 2.625, "bonds_to_insulator_cations": 0.125, "bonds_along_the_face": 0.0, "share_with_under_four_bonds": 0.0}, "largest_force_left_ev_angstrom": 0.092, "quench_ps": 13.8, "structure_from_learned_potential": {"lattice_angstrom": [[12.219, 0.0, 0.0], [0.0, 12.219, 0.0], [0.0, 0.0, 32.117]], "sites_fractional": [["In", 0.0415, 0.0312, 0.4717], ["In", 0.2744, 0.258, 0.4749], ["In", 0.9602, 0.476, 0.4682], ["In", 0.2884, 0.7713, 0.4796], ["In", 0.5049, 0.0207, 0.4752], ["In", 0.7297, 0.2418, 0.4683], ["In", 0.4653, 0.4987, 0.4821], ["In", 0.7021, 0.7191, 0.4726], ["As", 0.1271, 0.3781, 0.432], ["As", 0.3803, 0.1298, 0.4238], ["As", 0.1331, 0.8682, 0.4319], ["As", 0.3709, 0.6271, 0.4279], ["As", 0.6101, 0.3859, 0.4291], ["As", 0.8801, 0.1224, 0.429], ["As", 0.6195, 0.8785, 0.4291], ["As", 0.86, 0.6272, 0.4258], ["In", 0.0026, 0.2512, 0.3813], ["In", 0.2507, 0.9981, 0.381], ["In", 0.0003, 0.7514, 0.3816], ["In", 0.2461, 0.5005, 0.3806], ["In", 0.504, 0.2554, 0.3789], ["In", 0.7531, 0.9968, 0.3813], ["In", 0.5, 0.751, 0.3801], ["In", 0.7429, 0.4939, 0.3792], ["As", 0.125, 0.125, 0.3329], ["As", 0.375, 0.375, 0.3329], ["As", 0.125, 0.625, 0.3329], ["As", 0.375, 0.875, 0.3329], ["As", 0.625, 0.125, 0.3329], ["As", 0.875, 0.375, 0.3329], ["As", 0.625, 0.625, 0.3329], ["As", 0.875, 0.875, 0.3329], ["In", 0.0, 0.0, 0.2853], ["In", 0.25, 0.25, 0.2853], ["In", 0.0, 0.5, 0.2853], ["In", 0.25, 0.75, 0.2853], ["In", 0.5, 0.0, 0.2853], ["In", 0.75, 0.25, 0.2853], ["In", 0.5, 0.5, 0.2853], ["In", 0.75, 0.75, 0.2853], ["As", 0.125, 0.375, 0.2378], ["As", 0.375, 0.125, 0.2378], ["As", 0.125, 0.875, 0.2378], ["As", 0.375, 0.625, 0.2378], ["As", 0.625, 0.375, 0.2378], ["As", 0.875, 0.125, 0.2378], ["As", 0.625, 0.875, 0.2378], ["As", 0.875, 0.625, 0.2378], ["In", 0.0, 0.25, 0.1902], ["In", 0.25, 0.0, 0.1902], ["In", 0.0, 0.75, 0.1902], ["In", 0.25, 0.5, 0.1902], ["In", 0.5, 0.25, 0.1902], ["In", 0.75, 0.0, 0.1902], ["In", 0.5, 0.75, 0.1902], ["In", 0.75, 0.5, 0.1902], ["As", 0.125, 0.125, 0.1427], ["As", 0.375, 0.375, 0.1427], ["As", 0.125, 0.625, 0.1427], ["As", 0.375, 0.875, 0.1427], ["As", 0.625, 0.125, 0.1427], ["As", 0.875, 0.375, 0.1427], ["As", 0.625, 0.625, 0.1427], ["As", 0.875, 0.875, 0.1427], ["In", 0.9967, 0.0057, 0.0932], ["In", 0.2435, 0.255, 0.0957], ["In", 0.004, 0.5, 0.0959], ["In", 0.2591, 0.7443, 0.0935], ["In", 0.5055, 0.9962, 0.0947], ["In", 0.7515, 0.2464, 0.0951], ["In", 0.4954, 0.5094, 0.0945], ["In", 0.7483, 0.7542, 0.0943], ["As", 0.1281, 0.3839, 0.0456], ["As", 0.3663, 0.1198, 0.0522], ["As", 0.1374, 0.8827, 0.0504], ["As", 0.3914, 0.6385, 0.0407], ["As", 0.6255, 0.3801, 0.0496], ["As", 0.8752, 0.134, 0.0439], ["As", 0.639, 0.8865, 0.0422], ["As", 0.8949, 0.642, 0.0502], ["In", 0.9973, 0.2681, 0.9973], ["In", 0.2356, 0.0149, 0.9986], ["In", 0.0311, 0.7604, 0.9993], ["In", 0.2605, 0.5048, 0.9984], ["In", 0.4768, 0.2633, 0.0122], ["In", 0.7836, 0.9918, 0.9911], ["In", 0.4933, 0.7999, 0.9918], ["In", 0.7781, 0.496, 0.0137], ["Hf", 0.8677, 0.4717, 0.9227], ["Hf", 0.5065, 0.6079, 0.7963], ["Hf", 0.7091, 0.4426, 0.8394], ["Hf", 0.8006, 0.4007, 0.5475], ["Hf", 0.3781, 0.2965, 0.9227], ["O", 0.8505, 0.3549, 0.4904], ["O", 0.4676, 0.9508, 0.8732], ["O", 0.4586, 0.7706, 0.8145], ["O", 0.5519, 0.7283, 0.9346], ["Hf", 0.8093, 0.4711, 0.7332], ["O", 0.2728, 0.9839, 0.5773], ["O", 0.3371, 0.5692, 0.8114], ["O", 0.8528, 0.9333, 0.5514], ["O", 0.3174, 0.7464, 0.5444], ["Hf", 0.7145, 0.7013, 0.916], ["O", 0.3149, 0.6908, 0.8953], ["O", 0.4847, 0.2604, 0.5952], ["O", 0.8539, 0.1608, 0.6692], ["Hf", 0.2667, 0.2187, 0.8312], ["Hf", 0.1115, 0.4052, 0.8951], ["O", 0.0367, 0.9994, 0.8994], ["O", 0.6889, 0.0586, 0.5945], ["Hf", 0.7607, 0.7598, 0.6733], ["O", 0.1033, 0.6223, 0.6836], ["O", 0.3459, 0.1033, 0.8018], ["Hf", 0.2535, 0.1854, 0.7078], ["O", 0.5798, 0.1867, 0.7827], ["Hf", 0.9335, 0.4345, 0.637], ["O", 0.2252, 0.2658, 0.901], ["Hf", 0.3742, 0.365, 0.5632], ["O", 0.1979, 0.0236, 0.6999], ["O", 0.7597, 0.7363, 0.5327], ["Hf", 0.4304, 0.8478, 0.7593], ["O", 0.7627, 0.7376, 0.609], ["O", 0.4677, 0.7297, 0.601], ["O", 0.8876, 0.9804, 0.6321], ["O", 0.9306, 0.7511, 0.6712], ["O", 0.0889, 0.2119, 0.6967], ["O", 0.4435, 0.494, 0.7493], ["O", 0.4477, 0.4142, 0.8938], ["Hf", 0.5163, 0.3411, 0.7567], ["Hf", 0.4959, 0.5612, 0.6937], ["Hf", 0.2768, 0.9615, 0.6442], ["Hf", 0.1481, 0.6469, 0.9184], ["O", 0.1677, 0.6475, 0.9806], ["O", 0.1001, 0.1241, 0.9812], ["Hf", 0.4945, 0.8237, 0.6561], ["O", 0.48, 0.0461, 0.5422], ["Hf", 0.5944, 0.1555, 0.5594], ["O", 0.8022, 0.6389, 0.7186], ["O", 0.3033, 0.3156, 0.674], ["Hf", 0.9731, 0.0587, 0.8429], ["O", 0.7778, 0.9083, 0.7014], ["O", 0.1982, 0.6287, 0.6132], ["O", 0.2613, 0.2502, 0.5554], ["Hf", 0.4923, 0.0868, 0.8288], ["O", 0.2093, 0.4614, 0.7246], ["Hf", 0.9269, 0.8762, 0.9152], ["O", 0.7652, 0.0843, 0.9336], ["Hf", 0.3464, 0.612, 0.5839], ["O", 0.7778, 0.5881, 0.956], ["O", 0.9002, 0.3435, 0.5889], ["Hf", 0.4559, 0.2487, 0.6587], ["O", 0.3618, 0.3638, 0.9803], ["O", 0.365, 0.5834, 0.6642], ["O", 0.294, 0.4477, 0.607], ["O", 0.5683, 0.4428, 0.809], ["Hf", 0.7645, 0.2034, 0.888], ["O", 0.052, 0.7729, 0.929], ["O", 0.1979, 0.2634, 0.7633], ["O", 0.499, 0.6109, 0.8625], ["O", 0.915, 0.1879, 0.8737], ["O", 0.6016, 0.6819, 0.671], ["O", 0.5142, 0.9251, 0.709], ["O", 0.6564, 0.8879, 0.6409], ["Hf", 0.8739, 0.6537, 0.566], ["Hf", 0.6796, 0.9593, 0.8955], ["O", 0.8611, 0.7448, 0.8804], ["Hf", 0.7936, 0.7266, 0.8213], ["O", 0.52, 0.3889, 0.6879], ["O", 0.3424, 0.5173, 0.532], ["O", 0.8294, 0.4766, 0.7998], ["Hf", 0.1197, 0.1381, 0.9197], ["O", 0.1231, 0.8763, 0.6313], ["Hf", 0.0725, 0.7184, 0.6331], ["O", 0.4031, 0.1751, 0.8737], ["O", 0.3383, 0.835, 0.6756], ["O", 0.7448, 0.3641, 0.9005], ["O", 0.5819, 0.8368, 0.5507], ["O", 0.0422, 0.2904, 0.9328], ["O", 0.062, 0.998, 0.5352], ["Hf", 0.6057, 0.6443, 0.5675], ["O", 0.0795, 0.0896, 0.6094], ["O", 0.1103, 0.575, 0.8605], ["O", 0.7388, 0.5395, 0.5743], ["O", 0.9347, 0.6684, 0.7941], ["O", 0.477, 0.1849, 0.9517], ["O", 0.6848, 0.3594, 0.7455], ["O", 0.8431, 0.965, 0.8686], ["O", 0.5019, 0.5278, 0.5829], ["Hf", 0.2182, 0.4961, 0.6621], ["O", 0.6401, 0.1007, 0.8643], ["O", 0.9005, 0.3111, 0.7462], ["O", 0.027, 0.5233, 0.9322], ["O", 0.5837, 0.6162, 0.5064], ["Hf", 0.1811, 0.1053, 0.5581], ["O", 0.4781, 0.6934, 0.7389], ["O", 0.6793, 0.2955, 0.5446], ["O", 0.2413, 0.4912, 0.9234], ["O", 0.2661, 0.0676, 0.9347], ["O", 0.1255, 0.1429, 0.8472], ["Hf", 0.7184, 0.8858, 0.5783], ["O", 0.0202, 0.9637, 0.7934], ["Hf", 0.9796, 0.6705, 0.7239], ["O", 0.7977, 0.8546, 0.7864], ["O", 0.7421, 0.2797, 0.8283], ["O", 0.8088, 0.4375, 0.6733], ["Hf", 0.8568, 0.9741, 0.7537], ["O", 0.6476, 0.8029, 0.8672], ["O", 0.2415, 0.3978, 0.8459], ["Hf", 0.7392, 0.0445, 0.6595], ["Hf", 0.5552, 0.077, 0.731], ["Hf", 0.9885, 0.9354, 0.5847], ["Hf", 0.4329, 0.0321, 0.929], ["O", 0.5233, 0.9754, 0.7835], ["Hf", 0.1306, 0.9291, 0.7488], ["Hf", 0.4693, 0.7682, 0.8777], ["O", 0.3901, 0.9001, 0.4945], ["O", 0.6685, 0.6378, 0.8002], ["O", 0.5792, 0.9719, 0.9438], ["O", 0.4381, 0.94, 0.6187], ["Hf", 0.9906, 0.525, 0.8188], ["O", 0.9567, 0.5829, 0.6157], ["O", 0.8627, 0.104, 0.794], ["O", 0.0718, 0.4028, 0.6661], ["O", 0.9545, 0.4258, 0.8676], ["O", 0.5904, 0.1331, 0.6705], ["O", 0.2807, 0.8908, 0.7672], ["Hf", 0.4194, 0.8865, 0.5579], ["O", 0.9868, 0.9923, 0.7147], ["O", 0.3425, 0.1164, 0.6564], ["O", 0.993, 0.7679, 0.5778], ["O", 0.8693, 0.3863, 0.9765], ["O", 0.9307, 0.9021, 0.9777], ["O", 0.3831, 0.3229, 0.7944], ["O", 0.7614, 0.8511, 0.9374], ["O", 0.6376, 0.1219, 0.4986], ["O", 0.0809, 0.7843, 0.7408], ["O", 0.7248, 0.0871, 0.7332], ["Hf", 0.3493, 0.5308, 0.8728], ["Hf", 0.9977, 0.0938, 0.6662], ["Hf", 0.0639, 0.3566, 0.7322], ["O", 0.9192, 0.5344, 0.528], ["O", 0.3791, 0.9145, 0.9695], ["Hf", 0.2716, 0.4397, 0.7821], ["O", 0.4157, 0.3357, 0.5015], ["O", 0.1654, 0.1369, 0.4951], ["O", 0.9724, 0.5057, 0.7341], ["Hf", 0.7697, 0.2267, 0.7705], ["O", 0.7568, 0.569, 0.8766], ["O", 0.0958, 0.4305, 0.7905], ["O", 0.4376, 0.1997, 0.7236]]}, "structure_after_r2scan": {"lattice_angstrom": [[12.219, 0.0, 0.0], [0.0, 12.219, 0.0], [0.0, 0.0, 32.117]], "sites_fractional": [["In", 0.0369, 0.0245, 0.473], ["In", 0.2699, 0.2503, 0.4788], ["In", 0.9586, 0.4682, 0.4692], ["In", 0.2825, 0.7656, 0.4799], ["In", 0.4997, 0.0131, 0.4761], ["In", 0.7256, 0.2361, 0.4713], ["In", 0.4613, 0.4929, 0.4818], ["In", 0.698, 0.7119, 0.4734], ["As", 0.1274, 0.3731, 0.4333], ["As", 0.3762, 0.1266, 0.4254], ["As", 0.1295, 0.8645, 0.4317], ["As", 0.369, 0.624, 0.4278], ["As", 0.6107, 0.3819, 0.4303], ["As", 0.8766, 0.119, 0.4305], ["As", 0.6188, 0.8741, 0.4299], ["As", 0.8592, 0.6227, 0.4273], ["In", 0.0, 0.2482, 0.3824], ["In", 0.2484, 0.9958, 0.3816], ["In", 0.9968, 0.748, 0.3819], ["In", 0.2438, 0.4973, 0.3811], ["In", 0.5013, 0.2526, 0.3803], ["In", 0.7513, 0.9949, 0.3819], ["In", 0.4985, 0.7492, 0.3806], ["In", 0.7413, 0.4918, 0.3799], ["As", 0.125, 0.125, 0.3329], ["As", 0.375, 0.375, 0.3329], ["As", 0.125, 0.625, 0.3329], ["As", 0.375, 0.875, 0.3329], ["As", 0.625, 0.125, 0.3329], ["As", 0.875, 0.375, 0.3329], ["As", 0.625, 0.625, 0.3329], ["As", 0.875, 0.875, 0.3329], ["In", 0.0, 0.0, 0.2853], ["In", 0.25, 0.25, 0.2853], ["In", 0.0, 0.5, 0.2853], ["In", 0.25, 0.75, 0.2853], ["In", 0.5, 0.0, 0.2853], ["In", 0.75, 0.25, 0.2853], ["In", 0.5, 0.5, 0.2853], ["In", 0.75, 0.75, 0.2853], ["As", 0.125, 0.375, 0.2378], ["As", 0.375, 0.125, 0.2378], ["As", 0.125, 0.875, 0.2378], ["As", 0.375, 0.625, 0.2378], ["As", 0.625, 0.375, 0.2378], ["As", 0.875, 0.125, 0.2378], ["As", 0.625, 0.875, 0.2378], ["As", 0.875, 0.625, 0.2378], ["In", 0.0, 0.25, 0.1902], ["In", 0.25, 0.0, 0.1902], ["In", 0.0, 0.75, 0.1902], ["In", 0.25, 0.5, 0.1902], ["In", 0.5, 0.25, 0.1902], ["In", 0.75, 0.0, 0.1902], ["In", 0.5, 0.75, 0.1902], ["In", 0.75, 0.5, 0.1902], ["As", 0.125, 0.125, 0.1427], ["As", 0.375, 0.375, 0.1427], ["As", 0.125, 0.625, 0.1427], ["As", 0.375, 0.875, 0.1427], ["As", 0.625, 0.125, 0.1427], ["As", 0.875, 0.375, 0.1427], ["As", 0.625, 0.625, 0.1427], ["As", 0.875, 0.875, 0.1427], ["In", 0.9957, 0.0051, 0.0934], ["In", 0.2435, 0.2547, 0.0954], ["In", 0.0037, 0.5, 0.0954], ["In", 0.2601, 0.742, 0.0927], ["In", 0.5046, 0.996, 0.0945], ["In", 0.7496, 0.2475, 0.095], ["In", 0.4937, 0.5098, 0.0937], ["In", 0.7482, 0.7533, 0.0941], ["As", 0.1261, 0.3809, 0.0452], ["As", 0.361, 0.1146, 0.0521], ["As", 0.1316, 0.8776, 0.0509], ["As", 0.3932, 0.639, 0.0391], ["As", 0.6194, 0.3749, 0.0488], ["As", 0.872, 0.1313, 0.0445], ["As", 0.6366, 0.8852, 0.0423], ["As", 0.8898, 0.6378, 0.0491], ["In", 0.9924, 0.2641, 0.998], ["In", 0.2289, 0.009, 0.9988], ["In", 0.0257, 0.7547, 0.9993], ["In", 0.2599, 0.5018, 0.9989], ["In", 0.4723, 0.2553, 0.0111], ["In", 0.7799, 0.9897, 0.9915], ["In", 0.4982, 0.8108, 0.9862], ["In", 0.7704, 0.4918, 0.0134], ["Hf", 0.8583, 0.4606, 0.9226], ["Hf", 0.4951, 0.593, 0.7949], ["Hf", 0.7018, 0.4345, 0.8367], ["Hf", 0.8023, 0.3904, 0.5491], ["Hf", 0.3676, 0.2856, 0.9227], ["O", 0.8517, 0.346, 0.4915], ["O", 0.449, 0.9377, 0.8714], ["O", 0.4488, 0.7558, 0.8112], ["O", 0.5415, 0.7177, 0.9321], ["Hf", 0.796, 0.4569, 0.7311], ["O", 0.2702, 0.975, 0.5789], ["O", 0.3261, 0.5554, 0.8102], ["O", 0.8488, 0.9268, 0.5511], ["O", 0.3127, 0.7377, 0.5447], ["Hf", 0.7037, 0.6892, 0.9144], ["O", 0.3051, 0.6825, 0.8938], ["O", 0.4839, 0.2479, 0.5959], ["O", 0.8479, 0.1444, 0.6709], ["Hf", 0.2525, 0.2104, 0.8314], ["Hf", 0.1025, 0.3964, 0.8962], ["O", 0.0249, 0.9906, 0.9005], ["O", 0.6851, 0.0447, 0.5955], ["Hf", 0.7566, 0.7459, 0.6737], ["O", 0.1021, 0.6102, 0.6832], ["O", 0.3282, 0.0957, 0.8004], ["Hf", 0.248, 0.1701, 0.7097], ["O", 0.5678, 0.1709, 0.7832], ["Hf", 0.9213, 0.4289, 0.642], ["O", 0.2145, 0.2585, 0.9018], ["Hf", 0.3777, 0.3563, 0.5627], ["O", 0.192, 0.0079, 0.7023], ["O", 0.7581, 0.7297, 0.5332], ["Hf", 0.4161, 0.8314, 0.7548], ["O", 0.7594, 0.725, 0.6094], ["O", 0.463, 0.7103, 0.6019], ["O", 0.8829, 0.9646, 0.6328], ["O", 0.9264, 0.7383, 0.6723], ["O", 0.0826, 0.196, 0.6972], ["O", 0.4324, 0.4787, 0.7483], ["O", 0.4307, 0.4003, 0.8908], ["Hf", 0.505, 0.3262, 0.7578], ["Hf", 0.4889, 0.5436, 0.6929], ["Hf", 0.2736, 0.945, 0.6477], ["Hf", 0.1403, 0.6392, 0.9189], ["O", 0.162, 0.641, 0.9809], ["O", 0.0934, 0.1179, 0.9821], ["Hf", 0.4951, 0.8064, 0.6576], ["O", 0.4803, 0.0328, 0.5445], ["Hf", 0.5931, 0.1444, 0.5608], ["O", 0.794, 0.6272, 0.719], ["O", 0.2957, 0.2954, 0.6733], ["Hf", 0.9621, 0.049, 0.8436], ["O", 0.7731, 0.8946, 0.7016], ["O", 0.1907, 0.615, 0.6114], ["O", 0.266, 0.2368, 0.5531], ["Hf", 0.4748, 0.0728, 0.8274], ["O", 0.2038, 0.445, 0.7216], ["Hf", 0.9166, 0.8651, 0.9151], ["O", 0.7481, 0.073, 0.9335], ["Hf", 0.3395, 0.5998, 0.5831], ["O", 0.7665, 0.5775, 0.9549], ["O", 0.8966, 0.3388, 0.5929], ["Hf", 0.4501, 0.2322, 0.6592], ["O", 0.3572, 0.3566, 0.9798], ["O", 0.3601, 0.5671, 0.6623], ["O", 0.2896, 0.4333, 0.6053], ["O", 0.5567, 0.4275, 0.8088], ["Hf", 0.7484, 0.1942, 0.8866], ["O", 0.0424, 0.7642, 0.9294], ["O", 0.1822, 0.2579, 0.7643], ["O", 0.4866, 0.5985, 0.8612], ["O", 0.8992, 0.176, 0.8746], ["O", 0.5977, 0.6638, 0.6701], ["O", 0.5223, 0.9072, 0.7092], ["O", 0.6508, 0.8725, 0.6407], ["Hf", 0.8697, 0.6428, 0.5666], ["Hf", 0.671, 0.947, 0.8948], ["O", 0.853, 0.7348, 0.8785], ["Hf", 0.7821, 0.7127, 0.8206], ["O", 0.5103, 0.3715, 0.6881], ["O", 0.3355, 0.5079, 0.5307], ["O", 0.8259, 0.462, 0.7979], ["Hf", 0.1085, 0.1291, 0.9202], ["O", 0.1238, 0.8616, 0.6335], ["Hf", 0.0684, 0.706, 0.6332], ["O", 0.3888, 0.1616, 0.8734], ["O", 0.3429, 0.8268, 0.6846], ["O", 0.7356, 0.3549, 0.8993], ["O", 0.5763, 0.8223, 0.5522], ["O", 0.0298, 0.2815, 0.933], ["O", 0.0644, 0.9827, 0.5355], ["Hf", 0.5994, 0.6308, 0.5679], ["O", 0.0719, 0.0767, 0.6095], ["O", 0.1042, 0.5679, 0.8611], ["O", 0.7338, 0.5285, 0.5732], ["O", 0.9233, 0.6533, 0.792], ["O", 0.4695, 0.174, 0.9508], ["O", 0.6738, 0.3453, 0.746], ["O", 0.8317, 0.9548, 0.8689], ["O", 0.4966, 0.5093, 0.5798], ["Hf", 0.2103, 0.4804, 0.6599], ["O", 0.6236, 0.0861, 0.8642], ["O", 0.8912, 0.2985, 0.7447], ["O", 0.0167, 0.5166, 0.9322], ["O", 0.5796, 0.6095, 0.5064], ["Hf", 0.1771, 0.0946, 0.5598], ["O", 0.4718, 0.6757, 0.7368], ["O", 0.6847, 0.28, 0.5447], ["O", 0.2321, 0.4837, 0.9234], ["O", 0.2557, 0.0607, 0.9338], ["O", 0.1119, 0.134, 0.8482], ["Hf", 0.715, 0.872, 0.5781], ["O", 0.0085, 0.9474, 0.7954], ["Hf", 0.9736, 0.6532, 0.7229], ["O", 0.7847, 0.8426, 0.7868], ["O", 0.7309, 0.2684, 0.8273], ["O", 0.7817, 0.4243, 0.6714], ["Hf", 0.8487, 0.9608, 0.7548], ["O", 0.6384, 0.7905, 0.865], ["O", 0.2177, 0.3865, 0.8434], ["Hf", 0.7332, 0.0296, 0.6599], ["Hf", 0.5484, 0.0614, 0.7316], ["Hf", 0.9828, 0.9246, 0.5842], ["Hf", 0.4198, 0.0244, 0.9266], ["O", 0.4984, 0.9629, 0.7818], ["Hf", 0.1202, 0.9129, 0.7511], ["Hf", 0.4576, 0.7575, 0.8744], ["O", 0.3838, 0.8942, 0.4954], ["O", 0.6598, 0.6155, 0.8004], ["O", 0.5621, 0.9504, 0.9423], ["O", 0.4285, 0.9172, 0.6207], ["Hf", 0.9829, 0.5191, 0.8213], ["O", 0.9471, 0.573, 0.6175], ["O", 0.8557, 0.0933, 0.7943], ["O", 0.0688, 0.384, 0.6623], ["O", 0.9482, 0.4138, 0.8679], ["O", 0.5831, 0.1179, 0.671], ["O", 0.2693, 0.8746, 0.7695], ["Hf", 0.4136, 0.8768, 0.5586], ["O", 0.9799, 0.9789, 0.7162], ["O", 0.3364, 0.0981, 0.6583], ["O", 0.9881, 0.7578, 0.5785], ["O", 0.8609, 0.3796, 0.9772], ["O", 0.9202, 0.8943, 0.9774], ["O", 0.369, 0.3119, 0.7942], ["O", 0.7515, 0.8371, 0.9364], ["O", 0.631, 0.1135, 0.4992], ["O", 0.0721, 0.7685, 0.7415], ["O", 0.7167, 0.0723, 0.7346], ["Hf", 0.3365, 0.5223, 0.8714], ["Hf", 0.9916, 0.0779, 0.667], ["Hf", 0.0539, 0.3438, 0.7287], ["O", 0.9185, 0.5244, 0.5292], ["O", 0.3663, 0.9132, 0.9701], ["Hf", 0.2578, 0.4282, 0.7801], ["O", 0.419, 0.3288, 0.5012], ["O", 0.1555, 0.1318, 0.4969], ["O", 0.9558, 0.4845, 0.7175], ["Hf", 0.7623, 0.2141, 0.7699], ["O", 0.7519, 0.5591, 0.8747], ["O", 0.0785, 0.4426, 0.7836], ["O", 0.429, 0.1841, 0.7241]]}, "definitions": "The barrier for holes is the channel's valence edge less the insulator's, and that for electrons is the insulator's conduction edge less the channel's. By our own rule, the glass's valence edge passes over one filled level for every 20 anions, which in oxides usually puts it 0.2 to 0.7 eV under the highest, and with nitrogen can put it further. Its conduction edge passes over up to as many empty levels that are spread over fewer than ten atoms.", "run_times": ["r²SCAN and HSE06 on the channel's crystal in our DFT code (8 atoms): 52 s on 16 vCPUs (AMD EPYC).", "melt, quench and vibrations of the glass with PET-MAD, 6 runs (99 atoms): 858 to 1,550 s each on 4 vCPUs (AMD EPYC, Intel Xeon).", "r²SCAN relaxation of the glass in our DFT code, 6 runs (99 atoms): 121 to 575 s each on 16 vCPUs (AMD EPYC, Intel Xeon).", "levels of the glass in our DFT code, once with HSE06 and twice with dielectric-dependent PBE0, 6 runs (99 atoms): 457 to 883 s each on 16 vCPUs (AMD EPYC, Intel Xeon).", "melt and quench of the insulator on the channel with PET-MAD, 10 runs (250 atoms): 777 to 1,558 s each on 16 vCPUs (AMD EPYC, Intel Xeon).", "r²SCAN relaxation of the stack in our DFT code, 10 runs (250 atoms): 407 to 1,021 s each on 16 vCPUs (AMD EPYC, Intel Xeon)."]}